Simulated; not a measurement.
{"step": "SiH2SiH2* → 2 SiH2*", "covered_by": "O*, 8 in the cell, or 5.9 a nm²", "face": "Mo₃Si(110)", "about": "Part of a network of reactions for the thermal atomic layer deposition of Mo3Si on itself. The slab was cut from the crystal at rev-vdW-DF2's lattice (a = 4.891 Å), and is 6.7 Å thick, with its lowest 44% of atoms held and Si outermost. In rev-vdW-DF2 it had the lowest surface energy of 15 endings of 5 low-index faces that aren't polar, each in its smallest cell, at chemical potentials midway between those of the film's equilibria with its two neighbouring solids. In rev-vdW-DF2's tests of this slab with Cl, CO and an adatom, a finer k-mesh than the energies' moved an energy of adsorption by up to 0.008 eV (0.5%), a wider cell (where the site was the same) by 0.005 eV (0.3%), and more held layers by 0.05 eV (3.1%), where the percentages are of those energies' mean size.", "method": "Plane-wave PAW DFT in our DFT code. rev-vdW-DF2 made the structures and vibrations, from starts that learned potentials proposed, and r²SCAN+rVV10, optB88-vdW and RPBE are single points on those structures. optB88-vdW is close kin to rev-vdW-DF2, so their agreement shows little. RPBE has no dispersion, so it binds large fragments too weakly, to the slab and to each other. A star marks what is adsorbed. Energies are electronic, with no zero-point energy unless they say so. PET-MAD ran with D3 dispersion. The slab is Mo48Si24, with its lowest 32 atoms held, in a cell of 1.35 nm² by 22.5 Å, with a dipole correction. Its k-mesh is 2×2 shifted for structures and 3×3 shifted for energies, which are extrapolated from a Gaussian smearing of 0.2 eV. Each energy had a search for lower electronic states. rev-vdW-DF2's also tested for a magnet, and the other methods have spin only where it found one. In a bond or a structure the slab's atoms are marked (s) and the layer's (l), and z is from the slab's highest atom under the layer alone. Atoms count as bonded within 1.22 times the sum of their covalent radii plus 0.1 Å, and hollows of different stacking aren't told apart. Wavenumbers are with the slab held still, so by the reduced mass the stretch of a bond to one of its atoms is too low, by up to about half where that atom is much the lighter. The layer is held still too, so the stretch of a heavy atom's bond to one of its light atoms can be several times too low. The layer's copies are spectators, and whatever the equation names is added to them. Every structure has that same count, which stay whole on the slab but are arranged anew, and its energy is taken against the layer alone, as its own search arranged it, which needn't be the lowest way. What is added can squeeze the spectators into the rest of a small cell, which can cost more than on a wide face at this coverage. Only a metal atom that is added, bare or in a complex, may bond to spectators, and not if one of its ligands is their like. Any other bond to one counts as another species, and so as another step. Whether such a layer would form, or last at a process's temperature, isn't tested here. Each reactant and product is at its lowest found, in a cell of its own with the whole layer.", "the_layer_alone_in_rev-vdW-DF2": {"copies_by_their_bonds": {"O to 2 Mo and 1 Si": 8}}, "search": "The learned potential PET-MAD began 18 scans and 40 guesses with the bonds half made, tried tops in 64 further arrangements of the spectators, and refined the lowest. DFT tried 3 of its lowest paths, and a lower one may exist. Moves between sites, of the spectators too, are taken to be faster than the step.", "known_errors": ["Against 15 barriers of small molecules on Ru, Rh, Ir and NiAl, derived from measurements (three are those of functionals that match molecular beams, one of them RPBE), the mean absolute error was 0.41 eV (46% of the mean size) in rev-vdW-DF2, 0.50 (55%) in r²SCAN+rVV10, 0.35 (39%) in optB88-vdW and 0.16 (18%) in RPBE. On average rev-vdW-DF2 put the 7 from the gas 0.56 eV (77%) too low, the 5 splittings on the surface 0.29 eV (31%) too low and the 3 recombinations 0.28 eV (22%) too high. In rev-vdW-DF2, 29 differences between them of over 0.2 eV (0.87 on average) were 58% off, and 86% had the right sign. So rev-vdW-DF2 missed our pass mark (0.2 eV and 25%, with differences under 50% off and 85% right in sign). RPBE met it. Trends between faces are barely tested. No measured case had a halogen, a precursor or a large ligand, or was on Mo or a silicide.", "That check is of clean faces. Among spectators only two values were checked, water's binding among O on Ru and CO's barrier to burning among O on Rh (with 0.44 of a layer, against the measured 0.5), and the mean absolute error was 0.18 eV (20% of the mean size) in rev-vdW-DF2, 0.33 (37%) in r²SCAN+rVV10, 0.18 (21%) in optB88-vdW and 0.27 (30%) in RPBE. These are too few for a pass.", "A lower arrangement may exist. A fragment that is no step's reactant has seldom had such a start.", "Of 161 random states and tops on covered faces, a search twice as long from another seed found one lower by over 0.1 eV for 29 (18%), by 1.12 eV at most, and only a higher one for 25. It found one for 1 of the 2 that had none.", "In 14 random cases with no spin in the narrower cells, VASP's r²SCAN+rVV10 gave the saddles' heights over their two ends within 0.008 eV of this program's on average (1.0% of their mean size), and 0.04 eV at worst."], "outcome": "The top is a saddle that was converged on DFT's forces, with a negative curvature along its mode. DFT relaxations from its two sides gave the structures before and after it. Those could stop at 0.05 eV/Å, so either may be a shelf and no true minimum.", "top_above_the_reactants_eV": {"covered": {"rev-vdW-DF2": 0.34, "r²SCAN+rVV10": 0.4, "optB88-vdW": 0.34, "RPBE": 0.37, "range": "0.06 eV, 17% of their mean size (0.06 eV without RPBE)"}}, "top_above_the_products_eV": {"covered": {"rev-vdW-DF2": 0.52, "r²SCAN+rVV10": 0.68, "optB88-vdW": 0.46, "RPBE": 0.54, "range": "0.22 eV, 40% of their mean size (0.22 eV without RPBE)"}}, "reaction_energy_eV": {"covered": {"rev-vdW-DF2": -0.18, "r²SCAN+rVV10": -0.28, "optB88-vdW": -0.12, "RPBE": -0.17, "range": "0.16 eV, 85% of their mean size (0.16 eV without RPBE)", "signs": "agree"}, "clean": {"rev-vdW-DF2": -0.15, "r²SCAN+rVV10": -0.06, "optB88-vdW": -0.23, "RPBE": -0.12}}, "rates": {"about": "By transition-state theory, at kT/h over the highest in free energy of the top and the two sides, with no tunnelling, diffusion or count of equivalent paths. Where two fragments meet, a constant is per site, and is to be multiplied by both coverages. The adsorbate's atoms vibrate harmonically on a rigid slab, with imaginary modes and those under 50 cm⁻¹ raised to that, which understates the entropy of what is loosely bound. They leave out the layer's own vibrations and the entropy of its arrangements.", "°C": [200, 300, 400], "forward": {"rev-vdW-DF2_zero_point_change_to_the_top_eV": -0.01, "rev-vdW-DF2_prefactor_over_the_top_at_300_°C_per_s": "3.2e+12", "log10_rate_constant_per_s": {"rev-vdW-DF2": [9.0, 9.6, 10.1], "r²SCAN+rVV10": [8.3, 9.1, 9.6], "optB88-vdW": [9.0, 9.6, 10.1], "RPBE": [8.6, 9.3, 9.8], "range": [0.7, 0.5, 0.5], "range_without_RPBE": [0.7, 0.5, 0.5]}}, "backward": {"rev-vdW-DF2_zero_point_change_to_the_top_eV": 0.01, "rev-vdW-DF2_prefactor_over_the_top_at_300_°C_per_s": "5.1e+12", "log10_rate_constant_per_s": {"rev-vdW-DF2": [7.0, 8.0, 8.7], "r²SCAN+rVV10": [5.3, 6.6, 7.6], "optB88-vdW": [7.7, 8.6, 9.3], "RPBE": [6.8, 7.9, 8.6], "range": [2.4, 2.0, 1.7], "range_without_RPBE": [2.4, 2.0, 1.7]}}}, "in_rev-vdW-DF2": {"apart": {"SiH2SiH2*": "Si to 2 Mo and 2 Si; H to 1 Mo; Si to 1 Mo and 1 Si", "SiH2*": "Si to 2 Mo and 2 Si; H to 1 Mo"}, "along_the_path": {"before": {"eV_against_the_top_on_the_structures_mesh": -0.14, "parting_Si1–Si4_Å": 2.74, "bonded": "Si to 2 Mo and 1 Si; H to 1 Mo; Si to 2 Mo and 2 Si"}, "top": {"eV_against_the_top_on_the_structures_mesh": 0.0, "parting_Si1–Si4_Å": 3.4, "bonded": "Si to 2 Mo and 2 Si; H to 1 Mo; Si to 1 Mo and 1 Si"}, "after": {"eV_against_the_top_on_the_structures_mesh": -0.06, "parting_Si1–Si4_Å": 3.73, "bonded": "Si to 2 Mo and 2 Si; H to 1 Mo; Si to 1 Mo and 1 Si"}}, "at_the_top": {"bonds_to_the_slab_Å": {"Si1–Si(s)": [2.43, 2.73], "Si1–Mo(s)": [2.45, 2.53], "H2–Mo(s)": [1.79], "Si4–Mo(s)": [2.47], "Si4–Si(s)": [2.52]}, "own_bonds_Å": {"Si1–H2": 1.78, "Si1–H3": 1.49, "Si4–H5": 1.51, "Si4–H6": 1.5}, "bader_charge_e": -0.15, "bader_charges_e": {"Si1": 0.91, "H2": -0.45, "H3": -0.6, "Si4": 1.26, "H5": -0.62, "H6": -0.65}, "work_function_eV": {"the_layer_alone": 5.3, "with_it": 5.1}, "wavenumbers_cm-1": "30 134 167 215 316 341 369 472 499 527 548 625 832 967 1644 2051 2089 2159", "to_the_nearest_spectators_Å": ["H2–O(l) 2.95", "Si4–O(l) 3.34", "Si4–O(l) 4.58"], "structure_Å": "Si1 0.00 0.00 1.34; H2 1.77 0.09 1.15; H3 0.15 -0.10 2.82; Si4 -2.51 2.26 1.70; H5 -3.75 2.24 2.56; H6 -1.44 1.79 2.64; Mo(s) -1.54 0.08 -0.56; Mo(s) 1.57 0.38 -0.60; Si(s) -0.02 -2.00 -0.04; Si(s) -0.07 2.33 -0.07; Mo(s) -2.39 3.19 -0.59; Si(s) -3.79 0.95 -0.03; O(l) 4.00 -1.82 0.82; O(l) -5.39 1.15 0.42; O(l) -6.66 4.05 0.88"}}, "doubts": ["Some of these results are doubtful; see the notes after them."], "notes_on_the_results": {"doubts": ["On a rigid slab the saddle has no imaginary mode, so its lowest one is left out of the rates."]}, "run_times": ["a search for a fragment's layers with the learned potential PET-MAD (104 atoms): 3,660 s on 16 vCPUs (AMD EPYC).", "anneals by molecular dynamics, and relaxations with a learned potential, and not DFT (80 atoms): 89 s on one shared H100.", "relaxations with a learned potential, and not DFT (80 atoms): 2 s on one shared H100.", "rev-vdW-DF2 relaxation of a slab in our DFT code, 5 runs (80 atoms): 82 to 197 s each on 16 vCPUs (AMD EPYC, Intel Xeon).", "rev-vdW-DF2 single point on a slab in our DFT code, with a search for lower electronic states, 3 runs (80 to 86 atoms): 67 to 444 s each on 16 vCPUs (AMD EPYC, Intel Xeon).", "a search for a fragment's poses with the learned potential PET-MAD (78 atoms): 190 s on 16 vCPUs (AMD EPYC).", "a search for a step's saddles with the learned potential PET-MAD, 2 runs (78 to 86 atoms): 833 to 2,206 s each on 16 vCPUs (AMD EPYC, Intel Xeon).", "a search for a fragment's poses among spectators with the learned potential PET-MAD (86 atoms): 421 s on 16 vCPUs (AMD EPYC).", "rev-vdW-DF2 search for a saddle and its ends in our DFT code, with the learned potential PET-MAD choosing the steps (86 atoms): 955 s on 16 vCPUs (AMD EPYC).", "r²SCAN+rVV10 single point on a slab in our DFT code, with a search for lower electronic states, 2 runs (80 to 86 atoms): 158 to 193 s each on 16 vCPUs (AMD EPYC).", "optB88-vdW single point on a slab in our DFT code, with a search for lower electronic states, 2 runs (80 to 86 atoms): 61 to 118 s each on 16 vCPUs (AMD EPYC, Intel Xeon).", "RPBE single point on a slab in our DFT code, with a search for lower electronic states, 2 runs (80 to 86 atoms): 64 to 93 s each on 16 vCPUs (AMD EPYC, Intel Xeon).", "rev-vdW-DF2 force constants of an adsorbate by finite differences in our DFT code (86 atoms): 945 s on 16 vCPUs (AMD EPYC)."]}